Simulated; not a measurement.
{"formula": "PrIrP", "space_group": "I4_1md", "property": "plasma frequency and Fermi velocity", "method": {"name": "r²SCAN", "program": "Our DFT code and BoltzTraP2 26.3.1", "known_error": "In our tests on 28 metals, its plasma frequencies missed the measured ones by 13% in the median and were mostly too high, most of all in the magnets Fe and FeSn, at 1.7 and 2.6 times the measured."}, "notes": ["BoltzTraP2 interpolated the bands from 1066 irreducible k-points. The sums over the Fermi surface are at 300 K, without spin–orbit coupling. The plasma frequency is Drude's, unscreened. All electrons are taken to have one mean free path λ, which isn't calculated. Correlations that make electrons heavier are left out.", "The remaining notes are on the crystal's structure and ground state.", "A real form can lie above another if it is made at high pressure or temperature. DFT can also misrank two forms, as r²SCAN puts rutile above anatase, and hcp Co above bcc.", "Pr is calculated as trivalent, with its 4f electrons held in the core, so their moment and levels are left out. Its PAW file is pslibrary's, regenerated with an added f projector that was set by agreement with VASP.", "The ground state's values with spin–orbit coupling are our DFT code's without it, plus the changes that VASP finds in r²SCAN, since our DFT code can't add it with our PAW files that hold 4f electrons in the core."], "caution": "The crystal's structure or ground state is in some doubt; see the notes after the results.", "values": {"plasma_frequency_eV": 3.4, "rms_fermi_velocity_1e5_m_per_s": 4.12, "resistivity_times_mean_free_path_1e-16_ohm_m2": 18.4, "lowest_plasma_frequency_eV": 3.14, "highest_plasma_frequency_eV": 3.52, "resistivity_times_mean_free_path_along_best_axis_1e-16_ohm_m2": 16.8, "resistivity_times_mean_free_path_along_worst_axis_1e-16_ohm_m2": 22.7}, "structure": {"cell": {"a": 4.136, "c": 14.181}, "sites": [["Pr", "4a", 0, 0, 0], ["Ir", "4a", 0, 0, 0.4114], ["P", "4a", 0, 0, 0.5792]], "relaxed_in": "r²SCAN", "starting_structure": "a calculated one from the Materials Project"}, "ground_state": {"method": "r²SCAN", "program": "our DFT code", "energy_above_hull_meV_per_atom": 58, "magnetic_order_without_4f_moments": "none"}, "notes_on_the_results": {"notes": ["The plasma frequency is 3.52 eV in the ab plane and 3.14 along c, with a root mean square of 3.40. On their own k-mesh, these sums have 0.53 states per eV and atom at the Fermi level.", "The resistivity times λ is 16.8 × 10⁻¹⁶ Ω m² in the ab plane and 22.7 along c, with a harmonic mean of 18.4.", "The remaining notes are on the crystal's structure and ground state.", "The crystal lies 58 meV per atom above another structure of this formula, one from Alexandria in space group P2_13."]}, "run_times": {"this_property": ["Our DFT code, r²SCAN single point with band energies, 2 runs (6 atoms, 400 k-points): 14 s (bands at 65 k-points) and 20 s (bands at 161 k-points) on 4 vCPUs (AMD EPYC).", "Our DFT code, r²SCAN single point with band energies, 5 runs (6 atoms, 400 k-points): from 11 s (bands at 320 k-points) to 17 s (bands at 1,066 k-points) on 16 vCPUs (AMD EPYC), summing to 68 s.", "BoltzTraP2, band interpolation and Boltzmann transport, 4 runs (6 atoms, 5 bands): from 4 s (161 irreducible k-points) to 9 s (1,066 irreducible k-points) on 4 vCPUs (AMD EPYC), summing to 22 s.", "Together these used 22 vCPU-minutes."]}}